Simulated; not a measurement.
{"fragment": "CH3Cl", "formula": "CH3Cl", "face": "NiSi(111)", "about": "Part of a network of reactions for the thermal atomic layer deposition of NiSi on itself. The slab was cut from the crystal at rev-vdW-DF2's lattice (a = 5.156, b = 3.364, c = 5.600 Å), and is 8.2 Å thick, with its lowest 57% of atoms held and Ni and Si outermost. In rev-vdW-DF2 it had the lowest surface energy, by only 1 to 3%, of 39 endings of 9 low-index faces that aren't polar, each in its smallest cell, at chemical potentials midway between those of the film's equilibria with its two neighbouring solids. In rev-vdW-DF2's tests of this slab with Cl, CO and an adatom, a finer k-mesh than the energies' moved an energy of adsorption by up to 0.01 eV (0.8%), a wider cell (where the site was the same) by 0.009 eV (0.7%), and more held layers by 0.03 eV (2.3%), where the percentages are of those energies' mean size.", "method": "Plane-wave PAW DFT. rev-vdW-DF2 made the structures and vibrations, from starts that learned potentials proposed, and r²SCAN+rVV10, optB88-vdW and RPBE are single points on those structures. optB88-vdW is close kin to rev-vdW-DF2, so their agreement shows little, and RPBE has no dispersion, so it binds large fragments too weakly. A star marks what is adsorbed. Each fragment is alone in its cell on a clean face, where a film that grows is crowded and rough. Energies are electronic, with no zero-point energy unless they say so. The slab is Ni42Si48, with its lowest 51 atoms held, in a cell of 1.16 nm² by 25 Å, with a dipole correction. Its k-mesh is 2×2 shifted for structures and 3×3 shifted for energies, which are extrapolated from a Gaussian smearing of 0.2 eV. Each energy had a search for lower electronic states. rev-vdW-DF2's also tested for a magnet, and the other methods have spin only where it found one. Free molecules and solids were relaxed in rev-vdW-DF2 too, in cells and meshes of their own, and each method has one cutoff for them and the slab. Atoms count as bonded within 1.22 times the sum of their covalent radii plus 0.1 Å, and hollows of different stacking aren't told apart. Wavenumbers are with the slab held still, so by the reduced mass the stretch of a bond to one of its atoms is too low, by up to about half where that atom is much the lighter.", "search": "The learned potential PET-MAD relaxed 40 starts, which were made by docking it at random sites. It then tried 16 changes to the lowest. Another learned potential relaxed 96 more starts. DFT relaxed 5 of the proposed structures.", "known_errors": ["Against 9 binding energies of H, O and small molecules on Ru, Rh and Ir, derived from measurements, the mean absolute error was 0.33 eV (29% of the mean size) in rev-vdW-DF2, 0.49 (43%) in r²SCAN+rVV10, 0.33 (29%) in optB88-vdW and 0.29 (25%) in RPBE. In rev-vdW-DF2, all of them were too strong. RPBE's error is mostly that of NH₃ and two alkanes, which it binds too weakly or not at all. In rev-vdW-DF2, 7 differences between them of over 0.2 eV (0.61 on average) were 25% off, and 100% had the right sign. So rev-vdW-DF2 missed our pass mark (0.2 eV and 25%, with differences under 50% off and 85% right in sign). Trends between faces are barely tested. No measured case had a halogen, a precursor or a large ligand, or was on Mo or a compound.", "A random 75 early fragments were searched again, about three times as hard and from another seed. In rev-vdW-DF2 that found a state over 0.1 eV lower (3% of a mean formation energy) in 6 of them, by at most 0.8 eV. The larger ones among them had had about 50 to 65 starts on PET-MAD, where later ones have 112."], "adsorption_energy_eV": {"reaction": "CH3Cl(g) → CH3Cl*", "rev-vdW-DF2": -0.39, "r²SCAN+rVV10": -0.45, "optB88-vdW": -0.42, "RPBE": 0.12, "range": "0.57 eV, 165% of their mean size (0.06 eV without RPBE)", "signs": "differ, but only by RPBE's"}, "formation_energy_eV": {"reaction": "CH4(g) + HCl(g) → CH3Cl* + H2(g)", "rev-vdW-DF2": 0.45, "r²SCAN+rVV10": 0.49, "optB88-vdW": 0.4, "RPBE": 1.06, "range": "0.66 eV, 110% of their mean size (0.09 eV without RPBE)", "signs": "agree"}, "desorption": {"about": "Whole, by detailed balance with an ideal gas, assuming that every collision sticks with no barrier, on 15 sites a nm². It may react sooner. The adsorbate's atoms vibrate harmonically on a rigid slab, with imaginary modes and those under 50 cm⁻¹ raised to that, which understates the entropy of what is loosely bound.", "°C": [200, 300, 400], "rev-vdW-DF2_zero_point_change_on_adsorbing_eV": 0.02, "free_energy_of_adsorption_at_10_Pa_eV": {"rev-vdW-DF2": [0.66, 0.86, 1.06], "r²SCAN+rVV10": [0.6, 0.8, 1.0], "optB88-vdW": [0.63, 0.83, 1.03]}, "log10_rate_constant_per_s": {"rev-vdW-DF2": [11.1, 11.6, 11.9], "r²SCAN+rVV10": [10.4, 11.1, 11.5], "optB88-vdW": [10.7, 11.3, 11.7], "range": [0.7, 0.5, 0.4]}, "unbound_at_this_structure_or_too_weakly_bound_for_a_rate_in": ["RPBE"]}, "in_rev-vdW-DF2": {"bonded": "no bond to the slab", "bonds_to_the_slab_Å": "none, and the nearest contact is 2.76 Å", "own_bonds_Å": {"C1–H2": 1.09, "C1–H3": 1.09, "C1–H4": 1.1, "C1–Cl5": 1.81}, "bader_charge_e": 0.02, "bader_charges_e": {"C1": 0.1, "H2": 0.06, "H3": 0.07, "H4": 0.06, "Cl5": -0.27}, "work_function_eV": {"clean": 4.92, "with_it": 4.38}, "largest_move_of_a_slab_atom_Å": 0.1, "wavenumbers_cm-1": "34 54 56 74 103 128 655 984 993 1314 1411 1416 2961 3063 3084", "structure_Å": "C1 0.00 0.00 2.82; H2 0.00 0.11 3.91; H3 -1.02 -0.04 2.42; H4 0.59 0.78 2.34; Cl5 0.79 -1.59 2.46"}, "run_times": ["a search for a fragment's poses with the learned potential PET-MAD (95 atoms): 238 s on 16 vCPUs (AMD EPYC).", "relaxations with a learned potential, and not DFT (95 atoms): 28 s on one shared H100.", "rev-vdW-DF2 relaxation of a slab, 6 runs (90 to 95 atoms): 40 to 617 s each on 16 vCPUs (AMD EPYC).", "rev-vdW-DF2 single point on a slab, with a search for lower electronic states, 3 runs (90 to 95 atoms): 27 to 280 s each on 16 vCPUs (AMD EPYC).", "r²SCAN+rVV10 single point on a slab, with a search for lower electronic states, 2 runs (90 to 95 atoms): 126 to 240 s each on 16 vCPUs (AMD EPYC).", "optB88-vdW single point on a slab, with a search for lower electronic states, 2 runs (90 to 95 atoms): 44 to 92 s each on 16 vCPUs (AMD EPYC).", "RPBE single point on a slab, with a search for lower electronic states, 2 runs (90 to 95 atoms): 29 to 43 s each on 16 vCPUs (AMD EPYC).", "rev-vdW-DF2 force constants of an adsorbate by finite differences in the DFT code (95 atoms): 561 s on 16 vCPUs (AMD EPYC)."]}